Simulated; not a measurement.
{"formula": "Ca2CoIrO6", "space_group": "P-1", "property": "a calculation that gave no result", "of": {"calculation": "magnetocrystalline anisotropy", "settings": {"functional": "r2SCAN", "self-consistent": false}}, "method": {"name": "magnetocrystalline anisotropy, for the crystal as relaxed in r²SCAN+U (U = 2.3 eV on Co)", "program": "dft"}, "notes": ["The remaining notes are on the crystal's structure and ground state.", "The crystal's structure is within 0.1 Å of space group C2/m.", "With spin–orbit coupling a gap in r²SCAN+U is usually too narrow, so it needn't be nearer the real one than the gap without.", "The magnetic orders were compared without spin–orbit coupling, which is strong on Ir, and can change which is lowest.", "r²SCAN+U can choose the wrong magnetic order, or give one to a crystal that really has none.", "With a U, an order of the d orbitals can distort a crystal far more than it really does."], "caution": "The crystal's structure or ground state is in some doubt; see the notes after the results.", "structure": {"cell": {"a": 5.422, "b": 5.446, "c": 5.488, "alpha": 90.52, "beta": 119.33, "gamma": 119.76}, "sites": [["Ca", "2i", 0.4819, 0.2475, 0.7315], ["Co", "1a", 0, 0, 0], ["Ir", "1g", 0, 0.5, 0.5], ["O", "2i", 0.0086, 0.8002, 0.3152], ["O", "2i", 0.1051, 0.7426, 0.8406], ["O", "2i", 0.4862, 0.6859, 0.6819]], "relaxed_in": "r²SCAN+U (U = 2.3 eV on Co)", "starting_structure": "a calculated one from the Alexandria database"}, "ground_state": {"method": "r²SCAN+U", "program": "dft", "energy_above_hull_meV_per_atom": 33, "magnetic_order": "antiferromagnetic"}, "notes_on_the_results": {"notes": ["The anisotropy is not settled, since the spins' response to spin–orbit coupling comes out unstable. An unstable response may be the method's fault, or the calculated collinear order may be no minimum.", "The remaining notes are on the crystal's structure and ground state.", "The crystal's relaxation began in space group C2/m with 10 atoms in the primitive cell, and didn't keep that symmetry.", "Another structure of this formula, one from the Materials Project in space group P2_1/c, lies 26 meV per atom below the crystal.", "The crystal has moments on Ir, which has no U, and in our tests on such compounds the gap in r²SCAN+U was typically a third of HSE06's."]}, "run_times": {"this_calculation": ["r²SCAN single point with force-theorem magnetic anisotropy, stopped by an error, 3 runs (20 atoms, 64 k-points, spin-polarised): 50 s to 1.8 min each on 16 vCPUs (AMD EPYC), summing to 3.8 min."]}}